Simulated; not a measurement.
{"property": "core-level binding energies and their shifts (XPS)", "surface": "bare Mo(110)", "species": "SiH3Cl (chlorosilane), adsorbed whole. Its Si is bonded to 3 Mo of the surface; 3 of its H are each bonded to 1 Mo of the surface.", "structure_from": "r²SCAN+rVV10 in our DFT code relaxed it, after a search with a learned potential. It's the lowest structure found in which the adsorbate stays whole, but the search also met a lower product of a reaction. In that functional it lies at -2.84 eV from the clean slab and the free adsorbate.", "series": ["Core levels after adsorption of the chlorosilanes on bare Mo(110), changing the number of Cl", "Core levels after adsorption of SiH3Cl on the close-packed faces of bare metals, changing the metal", "Core levels after adsorption of SiH3Cl on the metals, nitrides and oxides that meet in selective deposition, changing the surface"], "slab": "The slab was cut from the bulk crystal, with 4 atomic layers. The lowest 2 are held at the bulk's places. Here its cell has 64 Mo, Si, 3 H and Cl in all, on 1.12 nm², which makes 0.89 of the added species per nm².", "definition": "A binding energy is the energy that takes one electron out of that atom's core shell, with the other electrons relaxed and the nuclei held, as in the main line of an X-ray photoelectron spectrum (XPS). It counts from the Fermi level. For a shift from a gas, the clean face's work function is added. A shift is this line less the other, so that a positive one is a higher binding energy. Its initial-state part is the change in the depth of the shell's Kohn–Sham level without a hole, and its final-state part is the rest, which is negative where the hole is better screened. Satellites, multiplets and vibrations are left out.", "method": "Plane-wave PAW DFT in VASP 6.6.1, in r²SCAN, RPBE and PBEsol, all on that one structure, with a cutoff of 450 eV, real-space projectors, Gaussian smearing of 0.15 eV, a Γ-centred 3×3 mesh, and the Coulomb kernel cut off across the vacuum. The PAW files are Mo_sv, Si_GW, H and Cl_GW. Each energy is the difference of two self-consistent total energies, with and without the hole (ΔSCF). The hole is spherical and has no spin, and the rest of the core is frozen. The runs have no spin. The electron goes to the Fermi level. Our own classical correction, for a charge and its mirror image with the calculated dipole, takes out the repulsion of the hole's periodic images. Charges are Bader's, from critic2, and count the hole's own. They're only a rough guide to a shift, since a hole makes its atom's basin swell, and the border between two atoms of one element moves easily. So a species' gain of Bader electrons overstates what the hole draws from the slab, most of all where its atom is bonded to the surface. A bond here is a distance within about 0.4 Å of the sum of two covalent radii. For H that is 0.3 Å, but one of the species' that bridges to the surface stays bonded until it's about a fifth further off than in the free molecule.", "scale": "The calculation gives only differences, so each functional is made to match one measured line of each element, which no shift depends on: Si 2p3/2 at 107.1 eV in SiH4 gas (our estimate from the 107.3 eV that Ozaki et al., 2016 give for Si 2p, which we take for the doublet's centre); Cl 2p3/2 at 207.39 eV in HCl gas (as given by Beach, 1985); Mo 3d5/2 at 227.9 eV from the Fermi level in molybdenum (as given by the X-Ray Data Booklet).", "known_errors": "Our lab check was on faces of metals, clean and with atoms or small molecules. r²SCAN missed 19 measured shifts of the substrate's own top atoms by 0.07 eV on average, or 20% of their mean size (RPBE by 0.06 eV and PBEsol by 0.06 eV), and by 0.1 at most, and had the right sign in 15 of the 15 of 0.2 eV or more. It missed 34 binding energies by 0.20 eV on average, or 0.05% (RPBE by 0.26 eV and PBEsol by 0.27 eV), and by 0.7 at most. In a change of those from one species or surface to another it missed by 0.29 eV, or 23% of the changes' mean size. That met our own marks. It had no case like this one, with such a species on this sort of substrate, so these values' errors may be larger. On the molecules by which we chose the PAW files, r²SCAN's shifts differed on average from those of all-electron PySCF, whose whole core relaxes, by 0.18 eV for Si (7%; 6 molecules; 0.11 eV in the final-state part alone), 0.09 eV for Cl (3%; 7 molecules; 0.03 eV in the final-state part alone) and 0.17 eV for Mo (3%; 4 molecules; 0.04 eV in the final-state part alone). In tests on Al, Cu or Ru, a line moved by 0.02 eV on average and 0.07 at most with the holes twice as far apart, at the same coverage (6 holes, in PBEsol); by 0.01 eV on average and 0.02 at most with a finer k-mesh (6 holes, in PBEsol); by 0.04 eV on average and 0.14 at most with a cutoff of 600 eV and exact projectors (6 holes, in r²SCAN). At the top of a tall species the holes' distance moved one by 0.11 eV. No thicker slab of a metal was tested. No shift of a surface species from a free molecule was checked against measurements, and such a one also has the error of the face's vacuum level. The lines are for this coverage, and include the field of the species in the other cells. In three PBEsol tests outside metals, a quarter of the coverage moved a line by 0.14 to 0.37 eV, or 14 to 27% of the species' change to the vacuum level. A line also depends on its structure: bonds 0.02 Å shorter moved one molecule's Hf 4f by 0.22 eV.", "substrate": {"about": "Its own lines are of a hole in a supercell of 64 atoms of the bulk crystal, at the slab's calculated lattice. The scales' crystals have lattices of their own, so even a pure metal's line can differ a little from the one that sets its scale.", "binding_energy_eV": {"Mo 3d5/2": {"r²SCAN": 227.9, "RPBE": 227.9, "PBEsol": 227.9}}, "clean_face's_work_function_eV": {"r²SCAN": 4.63, "RPBE": 4.45, "PBEsol": 4.74}, "work_function_with_the_species_in_r²SCAN_eV": 4.8}, "lines": [{"line": "Si 2p3/2", "atom": "Si1", "which_is": "Si in SiH3Cl, bonded to 3 H and Cl, and to 3 Mo of the surface", "atoms_like_it_with_itself": 1, "bond_lengths_ang": {"H": [1.69, 1.74, 1.74], "Cl": [2.06], "surface Mo": [2.49, 2.49, 2.6]}, "height_over_the_clean_face's_outermost_heavy_atom_ang": 1.9, "binding_energy_eV": {"r²SCAN": 100.71, "RPBE": 100.7, "PBEsol": 100.71}, "shifts": [{"from": "free SiH3Cl's Si bonded to 3 H and Cl", "eV": {"r²SCAN": -2.71, "RPBE": -2.83, "PBEsol": -2.55}, "initial-state_part_in_r²SCAN_eV": 0.8, "final-state_part_in_r²SCAN_eV": -3.51}], "in_r²SCAN": {"bader_charge_without_and_with_the_hole_e": [1.59, 0.57], "species'_gain_of_bader_electrons_with_the_hole": 1.02, "correction_for_the_hole's_images_already_included_eV": 0.0}}, {"line": "Cl 2p3/2", "atom": "Cl2", "which_is": "Cl in SiH3Cl, bonded to Si", "atoms_like_it_with_itself": 1, "bond_lengths_ang": {"Si": [2.06]}, "height_over_the_clean_face's_outermost_heavy_atom_ang": 3.9, "binding_energy_eV": {"r²SCAN": 199.35, "RPBE": 199.36, "PBEsol": 199.31}, "shifts": [{"from": "free SiH3Cl's Cl bonded to Si", "eV": {"r²SCAN": -2.28, "RPBE": -2.41, "PBEsol": -2.22}, "initial-state_part_in_r²SCAN_eV": 0.15, "final-state_part_in_r²SCAN_eV": -2.43}], "in_r²SCAN": {"bader_charge_without_and_with_the_hole_e": [-0.74, -0.05], "species'_gain_of_bader_electrons_with_the_hole": 0.64, "correction_for_the_hole's_images_already_included_eV": -0.1}}, {"line": "Mo 3d5/2", "atom": "Mo3", "which_is": "surface Mo bonded to H and 10 Mo, and to Si of the species", "atoms_like_it_with_itself": 3, "bond_lengths_ang": {"H": [1.81], "Mo": "2.70 to 3.19", "species Si": [2.49]}, "height_over_the_clean_face's_outermost_heavy_atom_ang": 0.0, "binding_energy_eV": {"r²SCAN": 227.65, "RPBE": 227.65, "PBEsol": 227.64}, "shifts": [{"from": "the substrate's own line", "eV": {"r²SCAN": -0.25, "RPBE": -0.25, "PBEsol": -0.26}, "initial-state_part_in_r²SCAN_eV": -0.2, "final-state_part_in_r²SCAN_eV": -0.05}], "in_r²SCAN": {"bader_charge_without_and_with_the_hole_e": [0.13, -0.35], "correction_for_the_hole's_images_already_included_eV": 0.0}}], "agreement_of_the_functionals": {"shifts_whose_sign_they_agree_on": 3, "shifts_whose_sign_they_disagree_on": 0, "their_mean_span": "0.16 eV, or 9% of the shifts' mean size"}, "clean_face's_top_atoms'_binding_energies_in_r²SCAN_eV": ["Mo bonded to 10 Mo, 0.0 Å deep: 227.71", "Mo bonded to 14 Mo, 2.1 Å deep: 228.03"], "structure": {"about": "In Å, with z along the outward normal. The atoms with lines are numbered, and the rest of the species and the slab's nearest atoms follow.", "cell_ang": [[10.891, 0.0, 0.0], [-3.63, 10.268, 0.0], [0.0, 0.0, 21.0]], "atoms": ["Si1 0.00 0.00 0.00", "Cl2 -0.24 0.17 2.03", "Mo3 -1.33 -1.01 -1.84", "H -1.11 -1.33 -0.08", "H 0.88 1.49 -0.07", "H 1.38 -0.97 0.02", "Mo 0.51 1.60 -1.84", "Mo 1.51 -1.06 -1.83", "Mo -2.23 -2.30 -4.04", "Mo -0.39 0.27 -4.04", "Mo -4.05 -0.99 -1.87", "Mo -2.23 1.58 -1.86", "Mo -0.38 -3.59 -1.90", "Mo -7.63 1.56 -1.90", "Mo -3.11 0.28 -4.01", "Mo 0.50 -2.29 -4.01", "Mo -3.12 -3.57 -1.90", "Mo 2.35 -3.60 -1.87", "Mo -6.72 -1.01 -1.87", "Mo 3.21 -6.11 -1.87", "Mo -8.57 4.14 -1.90"]}, "run_times": ["the ground state of a slab in VASP, in PBEsol and then RPBE and then r²SCAN (69 atoms): 2,430 s on 16 vCPUs (Intel Xeon).", "a core hole of a slab in VASP, in PBEsol and then RPBE and then r²SCAN, 3 runs (69 atoms): 2,407 to 3,022 s each on 16 vCPUs (AMD EPYC, Intel Xeon)."]}